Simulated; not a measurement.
{"formula": "K3Na3VCl8", "space_group": "R-3m", "property": "magnetic ordering temperature, exchange couplings and magnons", "method": {"name": "r²SCAN+U+rVV10 (U = 1 eV on V) fit to collinear orders' energies, with a classical Monte Carlo", "program": "The DFT code and UppASD 6.0.2", "known_error": "On oxides and fluorides with a U it was mostly too low, and came within a quarter of the measured ordering temperature for 7 of 9 in our first test but only 1 of 11 in a second, where it gave 0.1 to 2 times the measured one, and it was far too high for a ferromagnetic iodide."}, "notes": ["These values belong to the calculated collinear order, which may well not be the real one, and another order would have others.", "The couplings are from the energies of collinear orders, with the relaxed crystal held. 6 runs were made, in cells of up to 30 atoms. The k-meshes have 15 to 18 points.", "The model leaves out anisotropy, which can hold a collinear order against a small gain.", "The Curie–Weiss temperature is much rougher than an ordering temperature, and can have the wrong sign where couplings compete.", "A coupling's neighbours are the number of such pairs that an atom of its first site has, on average.", "With the same couplings, quantum spins S would have mean-field and Curie–Weiss temperatures (S + 1)/S times as large as these classical ones.", "With a U the couplings and magnons may still be too strong. Classical spins order too low, which can hide that in the temperature.", "The remaining notes are on the crystal's structure and ground state.", "In our tests on five chlorides and bromides, the gap in r²SCAN with a U was up to 1.5 eV too narrow.", "r²SCAN+U+rVV10 can choose the wrong magnetic order, or give one to a crystal that really has none."], "caution": "Some of these results are doubtful; see the notes after them.", "structure": {"cell": {"a": 8.043, "c": 21.172}, "sites": [["K", "9d", 0.5, 0, 0.5], ["Na", "9e", 0.5, 0, 0], ["V", "3a", 0, 0, 0], ["Cl", "6c", 0, 0, 0.2602], ["Cl", "18h", 0.1514, 0.8486, 0.0669]], "relaxed_in": "r²SCAN+U+rVV10 (U = 1 eV on V)", "starting_structure": "a calculated one from the Alexandria database"}, "values": {"curie_temperature_K": null, "mean_field_temperature_K": null, "curie_weiss_temperature_K": -0.69, "model_keeps_the_order": false, "magnon_bandwidth_meV": null, "mean_spins_with_what_they_induce_μB": {"V": 3.0}, "chief_couplings": [{"pair": "V–V", "distance_Å": 8.04, "neighbours": 6, "J_meV": -0.02}, {"pair": "V–V", "distance_Å": 8.45, "neighbours": 6, "J_meV": -0.01}]}, "ground_state": {"method": "r²SCAN+U+rVV10", "program": "dft", "energy_above_hull_meV_per_atom": 38, "magnetic_order": "ferromagnetic", "kind_of_order_is_decided_in_this_method": false}, "notes_on_the_results": {"notes": ["They are fitted to E = −Σ J e·e over pairs of unit vectors, so a positive J favours parallel spins. There are 2 couplings, out to 8.4 Å, which take in those of longer bonds. The fit misses the energies by 0.00 meV per spin, where those energies span 0.12 meV per spin. One of the orders lies 0.12 meV per spin below the calculated order.", "All of one atom's couplings add up to: V −0.18 meV.", "Cooled in UppASD, the model ends in a spiral or canted state, 0.12 meV per spin below this order. In that state the V–V pairs at 8.04 Å that are parallel in this order have a mean cosine of −0.48, and the V–V pairs at 8.45 Å that are parallel in this order have a mean cosine of −0.10.", "In a classical Monte Carlo (UppASD) the cooled state orders at 0.09 K, against 0.27 K in mean field. Since that state isn't the collinear order that was calculated, neither of its temperatures is given as a value. In one direction the order has next to no stiffness, so the Monte Carlo's figure depends much on the shape of the sample that was simulated, and isn't given as a value.", "The remaining notes are on the crystal's structure and ground state.", "The magnetic order is undecided, since the lowest states are too close to rank with confidence. The spins lie 8.0 Å or more apart and hardly couple, so they would be paramagnetic at all but the lowest temperatures.", "The gap depends on the order: in r²SCAN+U+rVV10 and on the same k-points, another state, with opposed spins and no net moment, has a gap that is 0.08 eV wider."]}, "run_times": {"this_property": ["r²SCAN+U+rVV10 single point, 6 runs (30 atoms, spin-polarised): from 9 s (16 k-points) to 24 s (15 k-points) on 16 vCPUs (Intel Xeon), summing to 94 s.", "UppASD, classical Heisenberg Monte Carlo temperature scan with the model's ground state (1 spin and 6 couplings per cell, supercells of some thousands of spins): 32 s on 16 vCPUs (AMD EPYC).", "Together these used 34 vCPU-minutes."]}}